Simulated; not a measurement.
{"formula": "Zr6CuAl2", "space_group": "P-62m", "property": "relaxed structure and formation energy", "method": {"name": "r²SCAN", "program": "dft", "known_error": "On alloys and other crystals with few anions or none in our tests, it missed measured formation enthalpies by 0.05 eV per atom and volumes by 1.5% on average. Its competing phases and elements may have used any of our builds. Put on one zero, their energies agreed within 0.13 meV per atom in nine of ten, but about one magnetic run in fifty ended in another state."}, "notes": ["A learned potential took the relaxation's first steps, and DFT finished it. No distortion of lower symmetry was looked for, except any that an order of spins or orbitals brings, so the crystal may be unstable against one.", "The hull is built from a list of measured and predicted phases of these elements, in the same method. Most of those were relaxed by a learned potential and then loosely by DFT, which in a few left the potential's cell as it was.", "In our tests the cohesive energies of 22 transition metals missed by 0.4 eV per atom on average, and a compound carries its elements' errors in proportion.", "The states at the Fermi level are averaged over about 0.1 eV.", "A label such as Zr1 counts that element's sites, in the structure's order.", "The formation energy is relative to ω-Zr (lower in r²SCAN than its usual form), fcc Cu and fcc Al.", "Our list of phases has no other structure of this formula, so none was compared."], "structure": {"cell": {"a": 7.931, "c": 3.399}, "sites": [["Zr", "3f", 0.4006, 0, 0], ["Zr", "3g", 0.739, 0, 0.5], ["Cu", "1a", 0, 0, 0], ["Al", "2d", "1/3", "2/3", 0.5]], "relaxed_in": "r²SCAN", "before_relaxation": {"source": "a calculated one from the Alexandria database", "space_group": "P-62m", "cell": {"a": 7.973, "c": 3.384}, "sites": [["Zr", "3f", 0.4003, 0, 0], ["Zr", "3g", 0.7362, 0, 0.5], ["Cu", "1a", 0, 0, 0], ["Al", "2d", "1/3", "2/3", 0.5]]}}, "values": {"formation_energy_eV_per_atom": -0.279, "energy_above_hull_meV_per_atom": 33, "cohesive_energy_eV_per_atom": 5.3, "band_gap_eV": 0.0, "states_at_fermi_level_per_eV_per_atom": 1.01, "unenhanced_sommerfeld_coefficient_mJ_per_K2_per_mol_of_atoms": 2.38, "density_g_per_cm3": 5.96, "volume_Å3_per_atom": 20.57, "magnetic_order": "none", "dimensions_of_bonding": 3, "is_polar": false, "nearest_neighbours_Å": {"Zr–Cu": 2.68, "Zr–Al": 2.96}, "neighbours": {"Zr1": "4 Al at 2.96 Å, 8 Zr (2 at 3.18, 4 at 3.27 and 2 at 3.40 Å) and 1 Cu at 3.18 Å", "Zr2": "2 Cu at 2.68 Å (79° apart), 2 Al at 2.97 Å and 10 Zr at 3.18 to 3.59 Å", "Cu": "9 Zr (6 at 2.68 and 3 at 3.18 Å)", "Al": "9 Zr (6 at 2.96 and 3 at 2.97 Å)"}, "shortest_distances_of_other_pairs_Å": {"Cu–Cu": 3.4, "Al–Al": 3.4}, "lowest_mixture_of_other_formulas": [{"formula": "Zr3Al", "space_group": "Pm-3m", "share_of_atoms": 0.356, "formation_energy_eV_per_atom": -0.309, "structure_is_from": "the Materials Project"}, {"formula": "Zr2Cu", "space_group": "I4/mmm", "share_of_atoms": 0.333, "formation_energy_eV_per_atom": -0.128, "structure_is_from": "the Materials Project"}, {"formula": "Zr4Al3", "space_group": "P6/mmm", "share_of_atoms": 0.311, "formation_energy_eV_per_atom": -0.512, "structure_is_from": "the Materials Project"}], "energy_above_that_mixture_meV_per_atom": 33}, "notes_on_the_results": {"notes": ["The relaxed crystal is itself among the listed phases, one from Alexandria.", "No lower state came from starting with parallel or opposed spins."]}, "run_times": {"relaxation_and_ground_state": ["The learned potential PET-MAD, first guess at the structure, which DFT may not use (9 atoms): 14 s on 4 vCPUs (AMD EPYC).", "r²SCAN single point, 13 runs (9 atoms): from 10 s (250 k-points, light settings) to 45 s (250 k-points, spin-polarised, light settings) on 4 vCPUs (AMD EPYC), summing to 5.5 min.", "r²SCAN single point, 4 runs (18 atoms, spin-polarised, light settings): from 20 s (5×5×5 k-mesh) to 34 s (180 k-points) on 16 vCPUs (AMD EPYC), summing to 1.8 min.", "r²SCAN relaxation (9 atoms, 275 k-points, 5 steps): 27 s on 4 vCPUs (AMD EPYC).", "r²SCAN relaxation (9 atoms, 735 k-points, 4 steps): 13 s on 16 vCPUs (AMD EPYC).", "r²SCAN single point with band energies (9 atoms, 300 k-points, bands at 140 k-points): 9 s on 16 vCPUs (AMD EPYC).", "Together these used 59 vCPU-minutes."]}}